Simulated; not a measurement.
{"material": "amorphous Ge₀.₉Mg₀.₁O₁.₉ on Ga₂AsP", "family": "amorphous insulators on silicon, germanium and other cubic channels", "design": {"channel": "Ga2AsP", "host": "Ge", "guest": "Mg", "share": 0.1, "nitrogen": 0}, "what": "one cell of amorphous Ge₀.₉Mg₀.₁O₁.₉", "formula": "Mg4Ge36O76", "method": "Quenched from the melt with the learned potential PET-MAD, which also gave the vibrations, and relaxed with its cell in r²SCAN (our DFT code). The gap with vibrations is from one snapshot, so its difference from the gap at rest is noisy. A gap is at Γ. It passes over one filled level for every 20 anions, and up to as many empty ones that are spread over fewer than ten atoms. The optical permittivity is from r²SCAN in VASP.", "check_against_measurements": {"summary": "This method failed its check, against internal photoemission from one group on 12 channels and photoemission from seven groups on silicon. Between channels, a change in the insulator's conduction edge over the channel's valence edge was 0.68 eV off (root mean square), where 0.5 was allowed and predicting no change gives 0.70. A change of insulator was 0.69 eV off for electrons, against 0.64, and 0.87 for holes, against 0.92. Without silica, both were about twice as far off as predicting no change. Against internal photoemission, the conduction edges of insulators other than silica lay 0.5 eV too low on silicon, on average, and 0.5 eV too high on germanium. Barriers for holes were 0.7 eV too high on average, and Al₂O₃'s and HfO₂'s on silicon 0.9 to 2.3 eV too high. Nine of the alloy channels weren't compared, SiGe among them. The channel's gap, which the barrier for electrons subtracts, is unchecked, as are the density, the permittivity and the bonds.", "properties": {}}, "caveats": ["By our own rule, a cell is partly crystallised if its cations' strongest Bragg peak is over half a perfect crystal's. Glassy ones have 0.15 to 0.4 of it, and some lie between.", "The hybrid's gaps of these glasses can miss those of real films by about 2 eV either way. Silica's is 9.9 eV against a measured 8.9 (Afanas'ev and Stesmans, 2000)."], "quench_ps": 14.4, "partly_crystallised": false, "density_g_cm3": 3.667, "optical_permittivity_zz": 2.641, "gap_ev": {"r2scan": 3.199, "hse06": 4.366, "dielectric_dependent_pbe0": 6.467, "dielectric_dependent_pbe0_with_vibrations": 6.207}, "cations": {"Ge": {"anions_around": 4.083, "median_bond_angstrom": 1.751}, "Mg": {"anions_around": 4.5, "median_bond_angstrom": 2.0}}, "largest_force_left_ev_angstrom": 0.047, "structure_from_learned_potential": {"lattice_angstrom": [[12.12, 0.0, 0.0], [0.0, 12.12, 0.0], [0.0, 0.0, 12.12]], "sites_fractional": [["O", 0.0629, 0.1913, 0.9254], ["O", 0.2054, 0.8466, 0.5434], ["O", 0.7912, 0.2879, 0.9236], ["O", 0.7261, 0.3427, 0.2824], ["Ge", 0.0244, 0.5646, 0.4832], ["O", 0.5892, 0.1679, 0.7343], ["O", 0.1278, 0.2898, 0.4894], ["Ge", 0.3695, 0.2156, 0.3358], ["Ge", 0.7268, 0.3975, 0.857], ["Ge", 0.5273, 0.6925, 0.6347], ["O", 0.152, 0.5184, 0.4231], ["Ge", 0.2515, 0.7632, 0.8752], ["Ge", 0.4248, 0.815, 0.2134], ["O", 0.4655, 0.562, 0.6517], ["Ge", 0.5265, 0.0396, 0.7046], ["O", 0.3751, 0.0544, 0.0259], ["Ge", 0.1058, 0.7894, 0.6319], ["Ge", 0.6994, 0.4722, 0.2242], ["Ge", 0.3298, 0.5579, 0.6002], ["Ge", 0.927, 0.5965, 0.2411], ["O", 0.2256, 0.5642, 0.688], ["O", 0.1705, 0.7852, 0.7601], ["O", 0.6755, 0.5786, 0.3199], ["O", 0.6696, 0.1036, 0.2362], ["Ge", 0.8367, 0.161, 0.5056], ["Ge", 0.8936, 0.895, 0.5455], ["O", 0.4918, 0.4932, 0.4009], ["O", 0.7954, 0.8054, 0.6005], ["O", 0.8061, 0.544, 0.1536], ["O", 0.5589, 0.0372, 0.4135], ["O", 0.3806, 0.6996, 0.8688], ["Ge", 0.0298, 0.3262, 0.5925], ["O", 0.8309, 0.0243, 0.5455], ["O", 0.477, 0.2625, 0.4193], ["O", 0.7899, 0.5209, 0.8954], ["O", 0.9361, 0.8529, 0.4145], ["Ge", 0.7794, 0.9395, 0.9556], ["Ge", 0.3352, 0.7926, 0.5262], ["O", 0.6237, 0.9477, 0.655], ["O", 0.2771, 0.3272, 0.3217], ["O", 0.6019, 0.243, 0.0523], ["O", 0.5837, 0.6945, 0.5004], ["O", 0.8598, 0.7329, 0.2161], ["O", 0.5976, 0.6548, 0.9985], ["O", 0.968, 0.4511, 0.5524], ["Ge", 0.8551, 0.8536, 0.2946], ["O", 0.0044, 0.5548, 0.7945], ["O", 0.7076, 0.221, 0.5308], ["O", 0.3304, 0.6525, 0.4884], ["O", 0.4066, 0.5211, 0.0112], ["O", 0.2355, 0.2276, 0.0864], ["O", 0.2314, 0.3923, 0.887], ["Mg", 0.2325, 0.9278, 0.0969], ["Ge", 0.098, 0.1868, 0.0585], ["O", 0.3234, 0.0964, 0.4003], ["O", 0.8606, 0.174, 0.3636], ["Mg", 0.7452, 0.6908, 0.0581], ["O", 0.006, 0.8925, 0.6363], ["O", 0.4068, 0.3212, 0.0268], ["O", 0.2003, 0.4541, 0.1174], ["O", 0.9242, 0.678, 0.9821], ["Ge", 0.7322, 0.1909, 0.0118], ["Ge", 0.9321, 0.5454, 0.9115], ["O", 0.5874, 0.4132, 0.8957], ["Ge", 0.5518, 0.6239, 0.379], ["O", 0.7233, 0.8897, 0.3392], ["O", 0.9842, 0.4576, 0.2488], ["O", 0.4696, 0.6976, 0.2891], ["O", 0.918, 0.9868, 0.9752], ["O", 0.1026, 0.3323, 0.7133], ["O", 0.8265, 0.1963, 0.1226], ["O", 0.9102, 0.9636, 0.2168], ["O", 0.3295, 0.4196, 0.53], ["O", 0.7346, 0.3618, 0.718], ["Ge", 0.0559, 0.4193, 0.1304], ["Ge", 0.3435, 0.0218, 0.8833], ["Ge", 0.5468, 0.3767, 0.0284], ["Ge", 0.4273, 0.017, 0.4647], ["O", 0.7824, 0.8823, 0.8224], ["O", 0.077, 0.8474, 0.0812], ["Ge", 0.3702, 0.186, 0.0828], ["Ge", 0.7081, 0.8432, 0.708], ["O", 0.5816, 0.4582, 0.1411], ["Ge", 0.6458, 0.2709, 0.6501], ["O", 0.9343, 0.2202, 0.5922], ["Ge", 0.459, 0.6615, 0.9913], ["O", 0.4188, 0.7897, 0.6456], ["O", 0.404, 0.8777, 0.4347], ["O", 0.4311, 0.182, 0.2112], ["Ge", 0.2112, 0.3893, 0.4332], ["Mg", 0.1379, 0.476, 0.7819], ["O", 0.4684, 0.9818, 0.8237], ["Ge", 0.4741, 0.3854, 0.4901], ["O", 0.424, 0.0551, 0.6035], ["O", 0.0381, 0.2768, 0.1516], ["O", 0.7055, 0.065, 0.9495], ["O", 0.1034, 0.0486, 0.1125], ["O", 0.5344, 0.9114, 0.2062], ["O", 0.7453, 0.8494, 0.0555], ["O", 0.3025, 0.8828, 0.2287], ["Ge", 0.986, 0.9618, 0.0967], ["O", 0.2658, 0.9017, 0.9296], ["O", 0.3978, 0.7568, 0.0814], ["O", 0.9978, 0.4536, 0.0025], ["Ge", 0.7703, 0.2058, 0.2557], ["Ge", 0.2915, 0.4313, 0.0084], ["Ge", 0.6211, 0.9817, 0.2952], ["O", 0.9329, 0.6168, 0.3864], ["O", 0.5399, 0.3615, 0.612], ["O", 0.1702, 0.6805, 0.9654], ["Mg", 0.1731, 0.2414, 0.8261], ["O", 0.0518, 0.6327, 0.1661], ["O", 0.047, 0.6717, 0.5755], ["O", 0.2822, 0.1278, 0.8189], ["O", 0.6271, 0.7242, 0.7312], ["Ge", 0.0529, 0.7088, 0.046]]}, "structure_after_r2scan": {"lattice_angstrom": [[11.946, -0.056, -0.426], [-0.056, 11.947, -0.088], [-0.426, -0.088, 12.479]], "sites_fractional": [["O", 0.077, 0.2054, 0.9321], ["O", 0.197, 0.833, 0.5556], ["O", 0.7834, 0.2676, 0.9365], ["O", 0.716, 0.3485, 0.2932], ["Ge", 0.0189, 0.5596, 0.4896], ["O", 0.5653, 0.1724, 0.7188], ["O", 0.1251, 0.2816, 0.4859], ["Ge", 0.3644, 0.2219, 0.3256], ["Ge", 0.7255, 0.3791, 0.8649], ["Ge", 0.5293, 0.6921, 0.6287], ["O", 0.1496, 0.5176, 0.4405], ["Ge", 0.2546, 0.7743, 0.8911], ["Ge", 0.4125, 0.8074, 0.2081], ["O", 0.4612, 0.5661, 0.6561], ["Ge", 0.5094, 0.0369, 0.6889], ["O", 0.447, 0.0764, 0.9995], ["Ge", 0.1038, 0.7811, 0.6443], ["Ge", 0.7015, 0.4777, 0.2291], ["Ge", 0.3247, 0.557, 0.5942], ["Ge", 0.9429, 0.5927, 0.241], ["O", 0.2172, 0.5683, 0.6715], ["O", 0.1675, 0.7818, 0.7739], ["O", 0.6728, 0.5874, 0.3174], ["O", 0.655, 0.105, 0.2497], ["Ge", 0.8323, 0.1546, 0.509], ["Ge", 0.8913, 0.8865, 0.5484], ["O", 0.4875, 0.4896, 0.391], ["O", 0.792, 0.8044, 0.608], ["O", 0.8165, 0.5327, 0.1644], ["O", 0.5511, 0.0171, 0.4168], ["O", 0.3828, 0.7074, 0.8748], ["Ge", 0.0334, 0.3174, 0.5876], ["O", 0.8235, 0.014, 0.5345], ["O", 0.4683, 0.2573, 0.4266], ["O", 0.7946, 0.5036, 0.9007], ["O", 0.9286, 0.8394, 0.423], ["Ge", 0.7793, 0.96, 0.9469], ["Ge", 0.3264, 0.7911, 0.5207], ["O", 0.6198, 0.9568, 0.6478], ["O", 0.2687, 0.3338, 0.3218], ["O", 0.5915, 0.2535, 0.0617], ["O", 0.5891, 0.6824, 0.5041], ["O", 0.863, 0.7297, 0.2167], ["O", 0.6176, 0.6789, 0.995], ["O", 0.9639, 0.4411, 0.5491], ["Ge", 0.8533, 0.8495, 0.2983], ["O", 0.006, 0.5518, 0.8057], ["O", 0.7033, 0.2118, 0.536], ["O", 0.3297, 0.6488, 0.4848], ["O", 0.4292, 0.5176, 0.9929], ["O", 0.2553, 0.127, 0.0803], ["O", 0.2313, 0.4061, 0.8802], ["Mg", 0.2083, 0.9547, 0.0997], ["Ge", 0.1087, 0.1751, 0.0605], ["O", 0.3167, 0.0937, 0.3683], ["O", 0.8549, 0.1803, 0.3748], ["Mg", 0.7717, 0.6985, 0.0625], ["O", 0.007, 0.8905, 0.6418], ["O", 0.3951, 0.3228, 0.0265], ["O", 0.2238, 0.4718, 0.1093], ["O", 0.9267, 0.6662, 0.9888], ["Ge", 0.7167, 0.1878, 0.0287], ["Ge", 0.9383, 0.5342, 0.917], ["O", 0.5857, 0.4033, 0.8941], ["Ge", 0.5502, 0.6229, 0.3783], ["O", 0.7148, 0.8775, 0.327], ["O", 0.0186, 0.4601, 0.245], ["O", 0.4604, 0.7061, 0.3021], ["O", 0.9022, 0.0378, 0.9848], ["O", 0.1118, 0.3319, 0.7065], ["O", 0.8134, 0.1996, 0.1421], ["O", 0.9095, 0.9622, 0.2309], ["O", 0.332, 0.417, 0.5276], ["O", 0.7401, 0.3409, 0.7318], ["Ge", 0.0835, 0.4227, 0.1301], ["Ge", 0.3595, 0.0298, 0.8852], ["Ge", 0.5388, 0.3898, 0.0232], ["Ge", 0.4119, 0.013, 0.4483], ["O", 0.7787, 0.9025, 0.8193], ["O", 0.0563, 0.8611, 0.0643], ["Ge", 0.3932, 0.1796, 0.0781], ["Ge", 0.705, 0.8524, 0.7038], ["O", 0.5882, 0.4726, 0.1328], ["Ge", 0.6431, 0.2669, 0.6475], ["O", 0.9398, 0.2075, 0.5958], ["Ge", 0.4765, 0.6677, 0.9873], ["O", 0.4286, 0.7993, 0.6288], ["O", 0.3641, 0.8771, 0.4194], ["O", 0.4366, 0.2095, 0.2109], ["Ge", 0.2048, 0.3847, 0.4331], ["Mg", 0.1382, 0.4824, 0.7691], ["O", 0.4571, 0.9735, 0.8006], ["Ge", 0.4757, 0.3885, 0.4858], ["O", 0.4057, 0.0504, 0.5833], ["O", 0.1003, 0.281, 0.1553], ["O", 0.6751, 0.0572, 0.972], ["O", 0.072, 0.0532, 0.1274], ["O", 0.5146, 0.9165, 0.2045], ["O", 0.81, 0.8621, 0.0475], ["O", 0.2838, 0.8657, 0.204], ["Ge", 0.951, 0.9608, 0.099], ["O", 0.2768, 0.9158, 0.941], ["O", 0.4063, 0.732, 0.0864], ["O", 0.0037, 0.4435, 0.0104], ["Ge", 0.7582, 0.2097, 0.2681], ["Ge", 0.2986, 0.4433, 0.999], ["Ge", 0.6112, 0.9769, 0.2985], ["O", 0.9323, 0.6029, 0.3814], ["O", 0.5612, 0.3794, 0.6003], ["O", 0.1755, 0.693, 0.9782], ["Mg", 0.1762, 0.2467, 0.8275], ["O", 0.0622, 0.6481, 0.1733], ["O", 0.0259, 0.669, 0.5837], ["O", 0.2877, 0.1348, 0.8257], ["O", 0.6288, 0.7306, 0.7304], ["Ge", 0.057, 0.7161, 0.0517]]}, "run_times": ["r²SCAN and HSE06 on the channel's crystal in our DFT code (8 atoms): 49 s on 16 vCPUs (AMD EPYC).", "melt, quench and vibrations of the glass with PET-MAD, 6 runs (116 atoms): 2,576 to 3,053 s each on 4 vCPUs (AMD EPYC).", "r²SCAN relaxation of the glass in our DFT code, 6 runs (116 atoms): 198 to 528 s each on 16 vCPUs (AMD EPYC, Intel Xeon).", "levels of the glass in our DFT code, once with HSE06 and twice with dielectric-dependent PBE0, 6 runs (116 atoms): 455 to 645 s each on 16 vCPUs (AMD EPYC).", "melt and quench of the insulator on the channel with PET-MAD, 10 runs (239 atoms): 1,155 to 1,737 s each on 16 vCPUs (AMD EPYC).", "r²SCAN relaxation of the stack in our DFT code, 10 runs (239 atoms): 249 to 513 s each on 16 vCPUs (AMD EPYC, Intel Xeon)."]}